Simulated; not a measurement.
{"formula": "NiCo(TeO3)2", "space_group": "C2", "property": "refractive index and optical absorption", "method": {"name": "r²SCAN+U by independent particles, moved to HSE06's gap, without excitons, local fields, phonons or spin–orbit coupling", "program": "dft", "known_error": "We have no test on magnets, and in our tests on 54 other crystals with direct gaps over 1.2 eV, it missed the refractive index measured below the gap by 3% on average."}, "notes": ["In a magnet one shift for all transitions is crude, and those within an ion's own shell, which colour many such crystals, are missing. If p, d or f levels of Te form a band edge, spin–orbit coupling mixes them, which can brighten a weak or forbidden transition, though not one that parity forbids, and can shrink the spread between polarisations.", "The onsets share the error of HSE06's gap. In our tests on 44 magnetic insulators of 3d metals, HSE06 missed the measured gap, mostly an edge of absorption, by 0.7 eV on average, and was usually too wide.", "Coordinates of k are in the reciprocal axes of the conventional cell.", "The remaining notes are on the crystal's structure and ground state.", "In our tests on oxides, the gap in r²SCAN with a U missed measured ones by 0.5 eV on average, and was about as often too wide as too narrow.", "r²SCAN+U can choose the wrong magnetic order, or give one to a crystal that really has none."], "values": {"refractive_index_at_long_wavelengths": 2.03, "electronic_permittivity": 4.1, "refractive_index_at_589_nm": 2.08, "refractive_index_at_589_nm_by_polarisation": {"along b": 2.01, "at 14° from c": 2.04, "at 52° from a": 2.19}, "birefringence_at_long_wavelengths": 0.162, "birefringence_at_589_nm": 0.18, "abbe_number": 24, "onset_of_direct_absorption_at_1_per_μm_eV": 4.21, "onset_above_band_gap_eV": 0.52, "onset_of_direct_absorption_at_10_per_μm_eV": 4.52, "direct_absorption_at_589_nm_per_μm": 0, "efficiency_of_an_ideal_solar_cell_0.5_μm_thick_by_direct_absorption_percent": 0.0}, "structure": {"cell": {"a": 9.413, "b": 6.586, "c": 5.826, "beta": 127.56}, "sites": [["Ni", "2a", 0, 0, 0], ["Co", "2b", 0, 0.5864, 0.5], ["Te", "4c", 0.2329, 0.1677, 0.7704], ["O", "4c", 0.0406, 0.2022, 0.7845], ["O", "4c", 0.071, 0.7484, 0.839], ["O", "4c", 0.2325, 0.443, 0.6734]], "relaxed_in": "r²SCAN+U (U = 2.4 eV on Ni and 2.3 eV on Co)", "starting_structure": "a calculated one from the Alexandria database"}, "ground_state": {"method": "r²SCAN+U", "program": "dft", "energy_above_hull_meV_per_atom": 46, "magnetic_order": "ferrimagnetic"}, "notes_on_the_results": {"notes": ["Every transition is moved up by 0.87 eV, which makes the least direct gap 4.12 eV, as in HSE06. The band gap in HSE06 is 3.69 eV, and without a phonon or the flip of a spin nothing is absorbed between the two.", "The transition across r²SCAN+U's least direct gap, at the zone-boundary point k = (0.5, 0.5, −0.5), is weak: its Kane energy 2|p|²/m is 0.07 eV, as a mean over polarisations. The first transition at that point whose mean Kane energy is 1 eV or more lies 2.32 eV higher.", "Some polarisation reaches 1 per μm at 4.19 eV, and at 4.28 eV all of them do, a spread of 0.09 eV. The first polarisation lies at 49° from c and the last at 9° from a, 87° apart.", "Up to 11 eV, the mean ε₂, smoothed by 0.1 eV, has a peak of 5.1 at 6.7 eV."]}, "run_times": {"this_property": ["HSE06 single point with band energies (10 atoms, 60 k-points, bands at 5 k-points, spin-polarised): 37 s on 16 vCPUs (AMD EPYC).", "r²SCAN+U single point with independent-particle optics (10 atoms, 294 k-points, 93 bands, k·p interpolation between the k-points, spin-polarised): 58 s on 16 vCPUs (AMD EPYC).", "r²SCAN+U single point with independent-particle optics (10 atoms, 294 k-points, 1 k-point for the optics, 27 empty bands, spin-polarised): 54 s on 16 vCPUs (AMD EPYC).", "Together these used 40 vCPU-minutes."]}}